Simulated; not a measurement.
{"formula": "SrMgCu2H6", "space_group": "C2/c", "property": "orbital make-up of the electronic states", "method": {"name": "r²SCAN, with Löwdin's projections of the states", "program": "our DFT code", "known_error": "In our tests on 61 crystals, our DFT code and VASP agreed within 0.05 eV on a centre and 1 point on a share nine times in ten, but another choice of orbitals often changes a share by 10 to 60% of itself, and typically moves a centre by 0.1 eV, or by 0.3 for an early metal's d and 0.7 for a metal's p."}, "notes": ["Our DFT code projects the states on free atoms' orbitals, made orthogonal by Löwdin's method, and our own script averages over energy, so counts and shares are approximate.", "A shell's centre is the mean energy of the middle 80% of its filled states, over all its element's atoms, and its marks are the means around their 10% and 90% points. Its count includes its share of the bonds, so a formally empty shell has one too.", "Energies are from the valence-band top, and states are counted down to −12 eV. A shell may have gaps between its marks, so its centre is a mean and needn't be a level. Weight in a distant band can pull a mark far out, and the centre too.", "The shares of the highest filled and the lowest empty state are means over any states that are degenerate with them. Those within 0.3 eV can differ, since a flatter band nearby can outweigh that state.", "The empty d shell of Sr is projected on for the shares, and not for the counts.", "The d shell of Sr is wide enough to take in part of the neighbours' states, so its weight in the filled states can be too high.", "The remaining notes are on the crystal's structure and ground state.", "The gap in r²SCAN is typically 20 to 30% too narrow, by our tests."], "caution": "Some of these results are doubtful; see the notes after them.", "structure": {"cell": {"a": 8.697, "b": 9.398, "c": 5.415, "beta": 105.44}, "sites": [["Sr", "4e", 0, 0.1735, 0.25], ["Mg", "4e", 0, 0.5941, 0.25], ["Cu", "8f", 0.2279, 0.0915, 0.8077], ["H", "8f", 0.0813, 0.4053, 0.1161], ["H", "8f", 0.1521, 0.2456, 0.6993], ["H", "8f", 0.1649, 0.0117, 0.038]], "relaxed_in": "r²SCAN", "starting_structure": "a calculated one from the Alexandria database"}, "values": {"filled_shells": {"Cu 3d": {"electrons_per_atom": 9.8, "centre_eV": -2.22, "lower_mark_eV": -4.2, "upper_mark_eV": -1.0}, "H 1s": {"electrons_per_atom": 1.6, "centre_eV": -4.33, "lower_mark_eV": -6.9, "upper_mark_eV": -0.8}}, "shares_within_0.3_eV_of_the_valence_band_top_percent": {"Cu 3d": 46, "H 1s": 41, "Sr 4d": 8, "the rest": 6}, "shares_within_0.3_eV_of_the_conduction_band_bottom_percent": {"Sr 4d": 32, "H 1s": 6, "Cu 3d": 4, "the rest": 57}, "shares_of_the_highest_filled_state_percent": {"Cu 3d": 46, "H 1s": 43, "Sr 4d": 6, "the rest": 4}, "shares_of_the_lowest_empty_state_percent": {"Sr 4d": 33, "Cu 3d": 4, "H 1s": 3, "the rest": 59}}, "ground_state": {"method": "r²SCAN", "program": "our DFT code", "energy_above_hull_meV_per_atom": 45, "magnetic_order": "none"}, "notes_on_the_results": {"notes": ["The rest of the states lies in shells that aren't named, such as most elements' outer s, or in no orbital, as between the atoms. At the conduction-band bottom it is so large that the named shells are a poor description. Most metals' empty p shells aren't projected on, so their neighbours' counts and shares take in part of that weight."]}, "run_times": {"this_property": ["Our DFT code, r²SCAN single point with density of states, 2 runs (20 atoms, 80 k-points, 891-point k-mesh for the density of states): 19 s each on 16 vCPUs (AMD EPYC).", "Of these, the runs added for the analysis of the shells (methods run: r²SCAN) used 5.1 vCPU-minutes.", "Of these, the runs added for the analysis of the band edges (methods run: r²SCAN) used 5.1 vCPU-minutes.", "A calculation may also rest on runs that weren't added for it."]}}